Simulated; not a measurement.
{"formula": "NiSbAsO6", "space_group": "P-31c", "property": "electric field gradients and quadrupole couplings", "method": {"name": "r²SCAN+U (U = 2.4 eV on Ni)", "program": "our DFT code", "known_error": "In our tests on 74 crystals, none a known magnet or with a U, 83 quadrupole couplings lay typically 10% from the measured ones, but small ones can be far off, and in four salts with nearly degenerate d orbitals Fe's Mössbauer splittings were mostly 1.6 to 3 times too large."}, "notes": ["The gradients are for atoms at rest. Vzz is the tensor's principal value of largest size. A coupling is the size of eQVzz/h, for the isotope's tabulated quadrupole moment Q (Stone, IAEA, INDC(NDS)-0833, 2021).", "Spin–orbit coupling is left out, which can move the gradients at and beside Sb. In our tests it moved some heavy elements' by next to nothing, and Bi's in Bi₂Se₃ by over half.", "The gradient at Ni is less sure than the known error says. In our repeats of gradients over 0.3 × 10²¹ V/m² that passed our other checks, our DFT code's and VASP's sizes differed by over a quarter at 17 of 48 sites of Ni and 12 of 44 of Ir, against 4% of all others.", "The gradients are those of the magnetic state, whose order, uneven filling of the orbitals or slight distortion can give a site a gradient or an asymmetry that the structure's symmetry forbids. Where it makes a site's atoms differ, the largest is given. An NQR line leaves out the hyperfine field of that order, which would split it.", "The remaining notes are on the crystal's structure and ground state.", "In our tests on oxides of divalent Mn or Ni, the gap in r²SCAN with a U was mostly too narrow, by up to 1.8 eV.", "r²SCAN+U can choose the wrong magnetic order, or give one to a crystal that really has none."], "values": {"sites": {"Ni": {"Vzz_1e21_V_per_m2": -0.46, "asymmetry": 0.0, "isotope": "61Ni", "quadrupole_coupling_size_MHz": 1.79, "highest_NQR_line_MHz": 0.897}, "Sb": {"Vzz_1e21_V_per_m2": 7.26, "asymmetry": 0.0, "isotope": "121Sb", "quadrupole_coupling_size_MHz": 95.4, "highest_NQR_line_MHz": 28.6}, "As": {"Vzz_1e21_V_per_m2": 2.05, "asymmetry": 0.0, "Vzz_axis": "along c", "isotope": "75As", "quadrupole_coupling_size_MHz": 15.4, "highest_NQR_line_MHz": 7.71}, "O": {"Vzz_1e21_V_per_m2": -12.9, "asymmetry": 0.45, "isotope": "17O", "quadrupole_coupling_size_MHz": 7.98, "highest_NQR_line_MHz": 2.31}}}, "structure": {"cell": {"a": 4.982, "c": 8.853}, "sites": [["Ni", "2b", 0, 0, 0], ["Sb", "2c", "1/3", "2/3", 0.25], ["As", "2d", "2/3", "1/3", 0.25], ["O", "12i", 0.0215, 0.3665, 0.6335]], "relaxed_in": "r²SCAN+U (U = 2.4 eV on Ni)", "starting_structure": "a calculated one from the Alexandria database"}, "ground_state": {"method": "r²SCAN+U", "program": "our DFT code", "energy_above_hull_meV_per_atom": 63, "magnetic_order": "antiferromagnetic"}, "notes_on_the_results": {"notes": ["By Löwdin's projections, As's p orbital along the axis of Vzz holds 0.66 electrons, and the two across it 0.67 each on average. These counts move charge from anions to cations, so they compare only between sites with like neighbours, and to about 0.03 electron. In our tests an imbalance of under 0.2 electron followed the gradient poorly."]}, "run_times": {"this_property": ["Our DFT code, r²SCAN+U single point with electric field gradients (18 atoms, 320 k-points, spin-polarised): 20 s on 16 vCPUs (AMD EPYC).", "Our DFT code, r²SCAN+U single point (18 atoms, 320 k-points, spin-polarised): 27 s on 16 vCPUs (AMD EPYC).", "Together these used 13 vCPU-minutes."]}}